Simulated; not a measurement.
{"formula": "Ti2AlC", "space_group": "P6_3/mmc", "property": "sound speeds, the Debye temperature, and rough estimates of the thermal conductivity", "method": {"name": "Christoffel's equation for sound, starting from the crystal as relaxed in vdW-DF-cx", "program": "VASP 6.6.1", "run_in": "vdW-DF-cx", "by_quantity": ["Debye temperature, longitudinal speed of sound, transverse speed of sound: vdW-DF-cx, from the elastic constants"], "in_general": "The elastic constants, from strained cells in the ground state's own method, give the speeds and the Debye temperature. Cahill's model gives the conductivity of a glass, and Slack's formula a rough one for the crystal, with no scattering calculated and the anharmonicity guessed from Poisson's ratio. In our test on 51 measured crystals, with r²SCAN's elastic constants, Slack's was typically off by a factor of 2.6, either way. The ground state's own program gives the stresses. Our own scripts fit the elastic constants to them, and apply the published formulas."}, "values": {"longitudinal_sound_speed_of_a_polycrystal_in_km/s": 8.61, "shear_sound_speed_of_a_polycrystal_in_km/s": 5.39, "Debye_mean_of_the_sound_speeds_in_km/s": 5.94, "highest_sound_speed_in_any_direction_in_km/s": 8.79, "lowest_sound_speed_in_any_direction_in_km/s": 5.31, "acoustic_impedance_of_a_polycrystal_in_MRayl": 35.1, "Debye_temperature_from_the_elastic_constants_in_K": 739, "least_lattice_thermal_conductivity_at_300_K_by_Cahill's_model_in_W/(m_K)": 1.39, "lattice_thermal_conductivity_at_300_K_by_Slack's_formula_in_W/(m_K)": null}, "structure": {"cell": {"a": 3.045, "c": 13.657}, "sites": [["Ti", "4f", "1/3", "2/3", 0.5836], ["Al", "2c", "1/3", "2/3", 0.25], ["C", "2a", 0, 0, 0]], "relaxed_in": "vdW-DF-cx", "starting_structure": "a calculated one from the Materials Project"}, "notes_on_the_results": {"notes": ["Sound, from the elastic constants by VASP's vdW-DF-cx: in a polycrystal 8.61 km/s lengthwise and 5.39 in shear, from a bulk modulus of 144 GPa, a shear modulus of 119 GPa and a density of 4.08 g/cm³. Its acoustic impedance is 35.1 MRayl.", "The three waves' speeds in km/s are 8.79, 5.53 and 5.31 along a; 8.32, 5.31 and 5.31 along c. Over all directions they range from 5.31 to 8.79.", "Debye temperature: 739 K, from a mean speed of 5.94 km/s, which is over the single crystal's directions and weights the slowest waves most.", "Cahill's model gives 1.39 W/(m K) at 300 K for the conductivity that its lattice would have as a glass, which is roughly the least that it could have.", "In vdW-DF-cx it is a metal, whose electrons carry and scatter heat, so Slack's estimate is left out."]}, "run_times": {"this_calculation": ["The learned potential PET-OMat, finite-difference Hessian to precondition DFT's relaxation, 4 runs (8 atoms): 5 to 6 s each on 4 vCPUs (AMD EPYC), summing to 21 s.", "VASP, vdW-DF-cx relaxation in a fixed cell for the elastic constants, 4 runs (8 atoms, 2,420 k-points): from 4.8 min (2 steps) to 37 min (3 steps) on 16 vCPUs (AMD EPYC), summing to 71 min.", "Together these used 19 vCPU-hours."]}}